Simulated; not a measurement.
{"formula": "TaNiAu", "space_group": "Imm2", "property": "Bader charges", "method": {"name": "r²SCAN, with Bader's analysis of the density", "program": "our DFT code", "known_error": "In our tests on over 100 crystals, our DFT code's and VASP's mean charges of an element differed by 0.01 e in the median, and by about 0.3 e at most, in perchlorates, where our DFT code's match a calculation with all the electrons."}, "notes": ["A Bader charge is not an oxidation state: in a salt it's usually smaller, and in an alloy it also counts how the atoms share the space.", "Our own script averages the atoms' charges, and gives any maximum of the density on a bond between two like atoms of a non-metal or metalloid to those atoms.", "Electrons between the atoms, as in an electride, count as an atom's unless the density has a maximum there.", "The values leave out spin–orbit coupling."], "values": {"mean_charges_e": {"Ta": 1.33, "Ni": -0.35, "Au": -0.99}, "mean_basin_volumes_Å3": {"Ta": 13.5, "Ni": 12.6, "Au": 18.9}}, "structure": {"cell": {"a": 2.976, "b": 3.611, "c": 8.391}, "sites": [["Ta", "2a", 0, 0, 0], ["Ni", "2a", 0, 0, 0.3466], ["Au", "2a", 0, 0, 0.6801]], "relaxed_in": "r²SCAN", "starting_structure": "a calculated one from the Alexandria database"}, "ground_state": {"method": "r²SCAN", "program": "our DFT code", "energy_above_hull_meV_per_atom": 56, "magnetic_order": "none"}, "run_times": {"this_property": ["Our DFT code, r²SCAN single point with Bader charges (3 atoms, 4,608 k-points): 25 s on 4 vCPUs (AMD EPYC)."]}}